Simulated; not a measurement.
{"formula": "Fr2LiPd3F12", "space_group": "R-3m", "property": "band gap", "method": {"name": "HSE06, without phonons or spin–orbit coupling", "program": "dft", "known_error": "In our one test on a magnet of a 4d or 5d metal HSE06's gap was about 2 eV wider than the measured one, and in 44 magnetic insulators of 3d metals it missed by 0.7 eV on average."}, "notes": ["The least direct gap is taken within one spin.", "Spin–orbit coupling, which is left out, may change this gap.", "Coordinates of k are in the reciprocal axes of the conventional cell.", "The remaining notes are on the crystal's structure and ground state.", "Nearly all the compounds of Fr from which the hull is built are copies of like elements' compounds, so a missing competing phase is likelier than usual.", "r²SCAN can choose the wrong magnetic order, or give one to a crystal that really has none."], "caution": "The crystal's structure or ground state is in some doubt; see the notes after the results.", "structure": {"cell": {"a": 7.652, "c": 17.572}, "sites": [["Fr", "6c", 0, 0, 0.3687], ["Li", "3a", 0, 0, 0], ["Pd", "9d", 0.5, 0, 0.5], ["F", "18h", 0.131, 0.869, 0.194], ["F", "18h", 0.1291, 0.8709, 0.9388]], "relaxed_in": "r²SCAN", "starting_structure": "a guess, made by putting other elements into another crystal's structure, with its cell estimated from like compounds, by learned potentials and a fit to DFT's volumes"}, "values": {"band_gap_eV": 2.09, "gap_type": "indirect", "valence_top_at": "zone-boundary point k = (0.5, 0, 0.5)", "conduction_bottom_at": "Γ", "least_direct_gap_eV": 2.29, "least_direct_gap_at": "Γ", "band_gap_with_spin_orbit_eV": null, "sizes_of_the_largest_moments_within_atomic_spheres_μB": {"Pd": 0.62, "F": 0.11}}, "ground_state": {"method": "r²SCAN", "program": "dft", "energy_above_hull_meV_per_atom": 13, "band_gap_eV": 0.53, "band_gap_with_spin_orbit_eV": 0.52, "magnetic_order": "ferrimagnetic", "kind_of_order_is_decided_in_this_method": false}, "notes_on_the_results": {"notes": ["Both edges belong to the majority spin.", "HSE06 with spin–orbit coupling isn't set up here for magnets. The change that the coupling makes in r²SCAN would leave a gap of 2.07 eV, but what it does to this partly filled shell there needn't hold in HSE06.", "The remaining notes are on the crystal's structure and ground state.", "The magnetic order is undecided, since the lowest states are too close to rank with confidence.", "The gap depends on the order: in r²SCAN and on the same k-points, another state, with opposed spins and no net moment, has a gap that is 0.15 eV wider.", "In its magnetic order, a distortion strains the crystal by up to 1.4% and shifts atoms by up to 0.06 Å, which is averaged out in the structure that is given."]}, "run_times": {"this_property": ["HSE06 single point with band energies (18 atoms, 3×3×3 k-mesh, bands at 6 k-points, spin-polarised): 52 s on 32 vCPUs (Intel Xeon)."]}}